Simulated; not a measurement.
{"formula": "CuMnGaTe4", "space_group": "P4_122", "property": "Bader charges", "method": {"name": "r²SCAN+rVV10, with Bader's analysis of the density", "program": "our DFT code", "known_error": "In our tests on over 100 crystals, our DFT code's and VASP's mean charges of an element differed by 0.01 e in the median, and by about 0.3 e at most, in perchlorates, where our DFT code's match a calculation with all the electrons."}, "notes": ["A Bader charge is not an oxidation state: in a salt it's usually smaller, and in an alloy it also counts how the atoms share the space.", "Our own script averages the atoms' charges, and gives any maximum of the density on a bond between two like atoms of a non-metal or metalloid to those atoms.", "Electrons between the atoms, as in an electride, count as an atom's unless the density has a maximum there.", "The values leave out spin–orbit coupling.", "The remaining notes are on the crystal's structure and ground state.", "r²SCAN+rVV10 can give a metal moments that are too large, or that the real one lacks, and can choose the wrong order."], "structure": {"cell": {"a": 8.014, "c": 11.168}, "sites": [["Cu", "4c", 0.2503, 0.2503, 0.375], ["Mn", "4a", 0, 0.2435, 0], ["Ga", "4b", 0.5, 0.2536, 0], ["Te", "8d", 0.0075, 0.2454, 0.7574], ["Te", "8d", 0.2422, 0.4857, -0.0011]], "relaxed_in": "r²SCAN+rVV10", "starting_structure": "a calculated one from the Open Quantum Materials Database"}, "values": {"mean_charges_e": {"Cu": 0.22, "Mn": 0.89, "Ga": 0.74, "Te": -0.46}, "mean_basin_volumes_Å3": {"Cu": 16.8, "Mn": 12.4, "Ga": 14.7, "Te": 33.8}}, "ground_state": {"method": "r²SCAN+rVV10", "program": "our DFT code", "energy_above_hull_meV_per_atom": 87, "magnetic_order": "ferromagnetic"}, "run_times": {"this_property": ["Our DFT code, r²SCAN+rVV10 single point with Bader charges (28 atoms, 180 k-points, spin-polarised): 6.8 min on 16 vCPUs (Intel Xeon)."]}}